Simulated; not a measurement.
{"formula": "MnInGaF6", "space_group": "P312", "property": "effective masses", "method": {"name": "r²SCAN+U without spin–orbit coupling or phonons, as the bare bands' conductivity masses, averaged over each edge's carriers at 300 K", "program": "The DFT code and BoltzTraP2 26.3.1", "known_error": "We have no test on magnets, whose masses depend strongly on the functional and the U."}, "notes": ["A carrier's mass is the harmonic mean over directions.", "The distance to the next band is the least at one k-point, among the states within 0.1 eV of the edge.", "A density-of-states mass is that of one band with both spins which would hold as many carriers.", "Spin–orbit coupling on its heavy atoms can change the masses markedly.", "The moments are held in their order, which a real crystal may have lost at 300 K. Another order, even of nearly the same energy, can halve or double a heavy mass.", "These masses can depend strongly on the U, and with the same U two codes differed by a quarter in one of our tests. Real carriers in such a crystal may hop as small polarons, which are left out.", "Coordinates of k are in the reciprocal axes of the conventional cell.", "The remaining notes are on the crystal's structure and ground state.", "In our tests on five chlorides and bromides, the gap in r²SCAN with a U was up to 1.5 eV too narrow. We have tested no fluoride, whose gap may be several eV too narrow.", "r²SCAN+U can choose the wrong magnetic order, or give one to a crystal that really has none."], "caution": "The crystal's structure or ground state is in some doubt; see the notes after the results.", "structure": {"cell": {"a": 5.434, "c": 5.819}, "sites": [["Mn", "1a", 0, 0, 0], ["In", "1d", "1/3", "2/3", 0.5], ["Ga", "1e", "2/3", "1/3", 0], ["F", "6l", 0.3639, 0.0594, 0.8158]], "relaxed_in": "r²SCAN+U (U = 1.7 eV on Mn)", "starting_structure": "a calculated one from the Alexandria database"}, "values": {"electron_mass_mₑ": 0.52, "electron_masses_by_direction_mₑ": {"in the ab plane": 0.59, "along c": 0.43}, "electron_density_of_states_mass_mₑ": 0.33, "effective_density_of_conduction_states_at_300_K_per_cm3": 4.7e+18, "conduction_bottom_at": "A", "distance_to_the_next_conduction_band_of_its_spin_eV": 2.14, "distance_to_the_conduction_bottom_of_the_other_spin_eV": 0.25, "hole_mass_mₑ": 1.9, "hole_masses_by_direction_mₑ": {"in the ab plane": 2.2, "along c": 1.5}, "hole_density_of_states_mass_mₑ": 1.8, "effective_density_of_valence_states_at_300_K_per_cm3": 6e+19, "valence_top_at": "near k = (0.33, 0.33, 0.25)", "distance_to_the_next_valence_band_of_its_spin_eV": 0.56, "distance_to_the_valence_top_of_the_other_spin_eV": 0.24}, "ground_state": {"method": "r²SCAN+U", "program": "dft", "energy_above_hull_meV_per_atom": 32, "magnetic_order": "ferromagnetic", "kind_of_order_is_decided_in_this_method": false}, "notes_on_the_results": {"notes": ["The remaining notes are on the crystal's structure and ground state.", "The magnetic order is undecided, since the lowest states are too close to rank with confidence.", "The gap depends on the order: in r²SCAN+U and on the same k-points, another state, with opposed spins and no net moment, has a gap that is 0.21 eV wider."]}, "run_times": {"this_property": ["r²SCAN+U single point with band energies, 5 runs (9 atoms, 392 k-points, spin-polarised): from 15 s (bands at 55 k-points) to 23 s (bands at 320 k-points) on 16 vCPUs (AMD EPYC), summing to 93 s.", "r²SCAN+U single point with band energies (9 atoms, 392 k-points, bands at 1 k-point, spin-polarised): 26 s on 4 vCPUs (AMD EPYC).", "BoltzTraP2, band interpolation and Boltzmann transport (9 atoms, 4 bands, 306 irreducible k-points): 7 s on 4 vCPUs (AMD EPYC).", "Together these used 27 vCPU-minutes."]}}